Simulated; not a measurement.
{"formula": "Ga2TiF6", "space_group": "C2/m", "property": "effective masses", "method": {"name": "r²SCAN+U+rVV10 without spin–orbit coupling or phonons, as the bare bands' conductivity masses, averaged over each edge's carriers at 300 K", "program": "The DFT code and BoltzTraP2 26.3.1", "known_error": "We have no test on bands as narrow as its electrons', whose masses depend strongly on the functional and the U, and whose real carriers often hop as small polarons."}, "notes": ["A carrier's mass is the harmonic mean over directions.", "The distance to the next band is the least at one k-point, among the states within 0.1 eV of the edge.", "Coordinates of k are in the reciprocal axes of the conventional cell.", "The remaining notes are on the crystal's structure and ground state.", "In our tests on five chlorides and bromides, the gap in r²SCAN with a U was up to 1.5 eV too narrow. We have tested no fluoride, whose gap may be several eV too narrow."], "caution": "The crystal's structure or ground state is in some doubt; see the notes after the results.", "values": {"electron_mass_mₑ": 17, "electron_masses_by_direction_mₑ": {"at 20° from [10−1]": 10, "at 13° from [101]": 20, "along b": 30}, "electron_density_of_states_mass_mₑ": 27, "effective_density_of_conduction_states_at_300_K_per_cm3": 3.4e+21, "conduction_bottom_at": "zone-boundary point k = (1, 0, −0.5)", "distance_to_the_next_conduction_band_eV": 0.0, "hole_mass_mₑ": 1.6, "hole_masses_by_direction_mₑ": {"at 19° from a": 0.76, "at 19° from the normal to the ab plane": 2.3, "along b": 13}, "hole_density_of_states_mass_mₑ": 3.6, "effective_density_of_valence_states_at_300_K_per_cm3": 1.7e+20, "valence_top_at": "near k = (0, 0.2, 0)", "distance_to_the_next_valence_band_eV": 1.06}, "structure": {"cell": {"a": 8.799, "b": 6.506, "c": 4.739, "beta": 91.48}, "sites": [["Ga", "4i", 0.3177, 0, 0.6333], ["Ti", "2a", 0, 0, 0], ["F", "4i", 0.1434, 0, 0.3034], ["F", "8j", 0.1173, 0.1985, 0.8196]], "relaxed_in": "r²SCAN+U+rVV10 (U = 1.4 eV on Ti)", "starting_structure": "a calculated one from the Alexandria database"}, "ground_state": {"method": "r²SCAN+U+rVV10", "program": "dft", "energy_above_hull_meV_per_atom": 200, "magnetic_order": "none"}, "notes_on_the_results": {"notes": ["The conduction band comes within 0.02 eV of its bottom at Γ too.", "The valence band comes within 0.02 eV of its top at Γ too.", "The remaining notes are on the crystal's structure and ground state.", "Started from a learned potential's guess instead, DFT relaxes the crystal into another form, with space group C2/m and 15.71 Å³ per atom, which is 23 meV per atom lower, and which the energy above the hull doesn't count."]}, "run_times": {"this_property": ["r²SCAN+U+rVV10 single point with band energies, 5 runs (9 atoms, 288 k-points): from 7 s (bands at 117 k-points) to 11 s (bands at 297 k-points) on 16 vCPUs, summing to 45 s.", "r²SCAN+U+rVV10 single point with band energies (9 atoms, 288 k-points, bands at 2 k-points): 12 s on 4 vCPUs (Intel Xeon).", "BoltzTraP2, band interpolation and Boltzmann transport (9 atoms, 4 bands, 643 irreducible k-points): 8 s on 4 vCPUs (AMD EPYC).", "Together these used 13 vCPU-minutes."]}}